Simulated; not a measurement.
{"property": "migration barrier of a dopant or an impurity", "host": "TiC", "host_structure": "rock-salt", "guest": "Sn", "defect": "Sn on a site of Ti, paired with a vacancy of Ti", "definition": "The highest point of the lowest path that was found on which the guest can travel without end in at least one direction, counted from the defect's lowest form (a form is a relaxed local minimum). As for diffusion in equilibrium, the path needn't pass through that form, though a guest that starts there has to get out of it first. In r²SCAN that form isn't the plain pair here, but the same atoms rearranged: Sn on a site of Ti, with a site of C empty 2.2 Å from its own, and a host atom on another element's site. Only paths on which the vacancy stays within 4.4 Å of the guest's site count, so the path has any way that the vacancy needs round the guest as well as their exchange. At most one host atom may be on a site of another element, and it has to stay near the guest. It leaves out the energy to form the vacancy.", "method": "Plane-wave PAW DFT in our DFT code, on the host's r²SCAN lattice, with the supercell fixed and all atoms free. Forms were relaxed from many starts and joined by climbing-image elastic bands, in r²SCAN at 420 eV, in 128 sites with 2×2×2 k-points. In all it took 71 relaxations and 79 bands in r²SCAN. r²SCAN's barrier is from single points on the deciding structures, at 520 eV with 4×4×4 k-points. It has no spin polarisation. There is no zero-point, thermal, spin–orbit or added dispersion term.", "known_errors": "r²SCAN missed 10 measured activation energies of solutes in Cu and Al by 0.23 eV on average (at worst 0.56 too low). No other host was checked. The search can miss a lower form or path. A second one, with other random starts and twice the effort, moved 3 of 97 barriers by over 0.1 eV. VASP, on the same structures, came within 0.02 eV of 18 r²SCAN barriers of closed-shell defects in hosts with a gap, on average, and 0.11 at worst.", "doubts": ["The C atoms round a vacancy of Ti can bond to each other in many ways, of which a search meets only some. A missed form would make this barrier too low, and a missed path too high. Going by like guests in r²SCAN, those errors could reach about 1 and 2 eV.", "Some of these results are doubtful; see the notes after them."], "migration_barrier_eV": {"r2SCAN": 5.61}, "r2SCAN_barrier_is_for_travel": "in all three dimensions", "directions": {"about": "These are r²SCAN's as relaxed, and those by extent count from form A. Directions and planes are in the conventional cell, and stand for their equivalents, which together may span more dimensions than one path does. All but the lowest had a lighter search, and so are upper bounds.", "r2SCAN_barriers_by_extent_of_travel_eV": {"in all three dimensions": 5.59}}, "path": {"about": "Structures and energies here are r²SCAN's as relaxed, before the final single points, and energies count from form A. A letter stands for all of a form's copies by symmetry, and a hop may be taken either way. Up to five of the lowest forms are listed, with those on the path. Other atoms than those named may lie well off their sites. In this host, C atoms can leave their sites and bond to each other inside the vacancy of Ti, which a form's words don't show, so one that reads as the plain pair may not be.", "forms": {"A": {"r2SCAN_energy_eV": 0.0, "is": "Sn on a site of Ti, with a site of C empty 2.2 Å from its own, and a host atom on another element's site. Nearest to the guest are 4 C at 2.26 to 2.31 Å."}, "B": {"r2SCAN_energy_eV": 0.85, "is": "Sn on a site of Ti, with a site of C empty 2.2 Å from its own, and a host atom on another element's site. Nearest to the guest are 4 C at 2.25 to 2.30 Å and 1 C at 2.63 Å."}, "C": {"r2SCAN_energy_eV": 1.09, "is": "Sn on a site of Ti, with a site of C empty 2.2 Å from its own, and a host atom on another element's site. Nearest to the guest are 5 C at 2.25 to 2.36 Å."}, "D": {"r2SCAN_energy_eV": 1.22, "is": "Sn on a site of Ti, with a site of C empty 2.2 Å from its own, and a host atom on another element's site. Nearest to the guest are 5 C at 2.23 to 2.28 Å."}, "E": {"r2SCAN_energy_eV": 1.41, "is": "Sn on a site of Ti, with a site of C empty 2.2 Å from its own, and a host atom on another element's site. Nearest to the guest are 5 C at 2.21 to 2.44 Å."}, "F": {"r2SCAN_energy_eV": 1.79, "is": "Sn on a site of Ti, with a site of C empty 2.2 Å from its own, and a host atom on another element's site. Nearest to the guest are 5 C at 2.22 to 2.38 Å."}, "G": {"r2SCAN_energy_eV": 3.19, "is": "Sn on a site of Ti, with a site of C empty 2.2 Å from its own, and a host atom on another element's site. Nearest to the guest are 4 C at 2.25 to 2.36 Å."}, "H": {"r2SCAN_energy_eV": 3.61, "is": "Sn on a site of Ti, with a site of C empty 2.2 Å from its own, and a host atom on another element's site. Nearest to the guest are 4 C at 2.25 to 2.35 Å."}}, "hops": [{"hop": 1, "between": ["A", "E"], "largest_moves": "C by 2.4 Å", "r2SCAN_energies_along_it_eV": [0.0, 0.16, 0.46, 2.05, 2.94, 3.1, 1.95, 1.41]}, {"hop": 2, "between": ["E", "F"], "largest_moves": "C by 0.7 Å", "r2SCAN_energies_along_it_eV": [1.41, 1.67, 1.89, 1.83, 1.79]}, {"hop": 3, "between": ["F", "H"], "largest_moves": "C by 1.9 Å", "r2SCAN_energies_along_it_eV": [1.79, 2.05, 3.28, 4.2, 4.77, 4.53, 4.38, 4.32, 3.93, 3.61]}, {"hop": 4, "between": ["H", "G"], "largest_moves": "Ti by 2.2 Å and C by 1.4 Å", "r2SCAN_energies_along_it_eV": [3.61, 4.1, 4.51, 4.61, 4.96, 5.59, 5.16, 4.07, 3.53, 3.19], "is_the_highest": true}, {"hop": 5, "between": ["G", "H"], "largest_moves": "C by 0.7 Å", "r2SCAN_energies_along_it_eV": [3.19, 3.47, 3.66, 3.61, 3.6]}, {"hop": 6, "between": ["A", "B"], "largest_moves": "C by 1.1 Å and C by 1.0 Å", "r2SCAN_energies_along_it_eV": [0.0, 0.16, 0.48, 0.94, 0.92, 0.85]}, {"hop": 7, "between": ["B", "C"], "largest_moves": "C by 1.6 Å", "r2SCAN_energies_along_it_eV": [0.85, 0.95, 1.49, 1.89, 1.35, 1.09]}, {"hop": 8, "between": ["C", "C"], "largest_moves": "C by 3.1 Å and Sn by 2.7 Å", "r2SCAN_energies_along_it_eV": [1.1, 1.91, 3.85, 4.88, 5.17, 5.59, 5.14, 4.9, 3.81, 1.87, 1.09]}], "a_sequence_of_hops_that_repeats": [1, 2, 3, 4, 5, 3, 2, 1, 6, 7, 8, 7, 6], "at_the_highest_saddle": "Nearest to the guest are 4 C at 2.24 to 2.38 Å and 1 Ti at 2.77 Å."}, "r2SCAN_as_relaxed_by_sites_in_the_supercell_eV": {"128": 5.59}, "structures": {"about": "The cells are the host's r²SCAN ones. The atoms are those within 4.5 Å of the guest, in Å from it, as r²SCAN relaxed them. The saddle needn't lie beside the lowest form.", "space_group": "Fm-3m (225)", "conventional_cell_ang": [[4.328, 0.0, 0.0], [0.0, 4.328, 0.0], [0.0, 0.0, 4.328]], "supercell_ang": [[0.0, 8.655, 8.655], [8.655, 0.0, 8.655], [8.655, 8.655, 0.0]], "lowest_form": ["Sn 0.00 0.00 0.00", "C -0.09 -0.08 -2.25", "C -0.08 -0.08 2.26", "C -0.09 -2.30 0.00", "C -2.30 -0.08 0.01", "Ti 2.04 -0.11 -2.29", "Ti -0.12 2.04 2.29", "Ti -0.13 2.06 -2.28", "Ti 2.06 -0.13 2.29", "Ti 2.03 -2.39 0.00", "Ti -2.39 2.03 0.01", "Ti -0.10 -2.28 2.18", "Ti -2.28 -0.10 -2.18", "Ti -0.10 -2.28 -2.19", "Ti -2.28 -0.10 2.18", "Ti -2.25 -2.24 0.00", "C 2.01 2.73 -0.58", "C 2.73 2.04 0.58", "C 2.10 2.01 1.90", "C 2.00 2.11 -1.90", "C 2.04 -2.24 -2.15", "C 2.05 -2.25 2.15", "C -2.25 2.05 2.15", "C -2.25 2.05 -2.14", "C -2.26 -2.26 -2.16", "C -2.26 -2.25 2.16", "Ti -0.15 4.32 -0.02", "Ti 4.32 -0.14 0.02", "Ti -0.12 -0.11 4.36", "Ti -0.11 -0.11 -4.36", "Ti -0.12 -4.45 0.00", "Ti -4.45 -0.12 0.00"], "highest_saddle": ["Sn 0.00 0.00 0.00", "C -0.08 -2.24 0.07", "C -0.05 0.05 2.27", "C -2.28 0.06 0.05", "C -0.33 2.33 0.35", "Ti 0.87 2.41 -1.06", "Ti 2.06 -2.27 0.07", "Ti -0.08 -2.27 -2.07", "Ti -0.08 -2.14 2.24", "Ti -2.26 -2.14 0.07", "Ti -2.36 0.04 -2.06", "Ti 2.07 -0.01 2.37", "Ti 2.23 0.05 -2.23", "Ti -2.24 0.03 2.23", "Ti -2.30 2.24 0.13", "Ti -0.15 2.24 2.31", "C 2.05 -2.10 -2.06", "C 2.14 2.16 2.02", "C -2.02 2.23 -2.12", "C 2.84 2.18 0.84", "C 2.06 -2.11 2.22", "C -2.23 -2.10 -2.07", "C -2.24 -2.11 2.23", "C 2.30 2.10 -2.28", "C -0.70 2.73 -2.68", "C -2.28 2.21 2.28", "Ti -0.10 -4.32 0.09", "Ti -0.10 0.03 -4.35", "Ti 4.36 -0.01 0.11", "Ti -0.09 0.05 4.42", "Ti -4.43 0.05 0.09", "Ti -0.17 4.48 0.18"]}, "notes_on_the_results": {"doubts": ["The search reached its limit of time before it had tried every likely hop, so a lower path is likelier than usual.", "In r²SCAN the search met a form with two or more host atoms on other elements' sites, 4.6 eV under the path's top. It doesn't follow such forms, and a path through them could be lower."]}, "warnings_in_any_run_including_those_set_aside": {"cutoff_below_recommended": "The cutoff of 420 eV is below the recommended 500 eV.", "neb_end_point": "The last end point is at least 0.179 eV higher than another geometry on the same side of the energy maximum, so the barrier from this end point is underestimated.", "neb_electronic_states": "The barrier may be based on energies from two different electronic states."}, "run_times": ["a stretch of the search, which is many r²SCAN relaxations and elastic bands, in our DFT code, 12 runs (127 atoms): 977 to 6,773 s each on 16 vCPUs (AMD EPYC).", "r²SCAN single point, at the higher cutoff and on the finer mesh, in our DFT code, 3 runs (127 atoms): 330 to 497 s each on 16 vCPUs (AMD EPYC)."]}